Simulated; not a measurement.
{"formula": "Sr4HfZr3O12", "space_group": "P-1", "property": "electronic permittivity and Born charges", "method": {"name": "HSE06 perturbation theory, with the ions held, on the structure from r²SCAN", "program": "dft", "known_error": "In our tests of HSE06 on 19 crystals without moments, the electronic permittivity was typically 2% from the measured one, and at worst 35% too low."}, "notes": ["The indices and the reflectance, at normal incidence, hold well below the gap and above the vibrations, and the polarisability is by Clausius and Mossotti's relation. A single permittivity is a mean over directions, and the single index and the reflectance follow from the mean electronic permittivity. The principal indices are listed lowest first, and the birefringence is their spread.", "Tensors have x along a and y in the plane of a and b, and a Born tensor is that of the atom at its site's listed position, with a row for each direction of the field. An element's sites are numbered in the structure's order.", "The structure's stability wasn't tested in HSE06.", "The values leave out spin–orbit coupling.", "The remaining notes are on the crystal's structure and ground state.", "The gap in r²SCAN is typically 20 to 30% too narrow, by our tests."], "caution": "Some of these results are doubtful; see the notes after them.", "structure": {"cell": {"a": 5.787, "b": 5.829, "c": 8.198, "alpha": 89.99, "beta": 89.99, "gamma": 90}, "sites": [["Sr", "2i", 0.0065, 0.5296, 0.7507], ["Sr", "2i", 0.4936, 0.0294, 0.7507], ["Hf", "1a", 0, 0, 0], ["Zr", "1b", 0, 0, 0.5], ["Zr", "1e", 0.5, 0.5, 0], ["Zr", "1h", 0.5, 0.5, 0.5], ["O", "2i", 0.0727, 0.0174, 0.2489], ["O", "2i", 0.2135, 0.2862, 0.5385], ["O", "2i", 0.2158, 0.2821, 0.9617], ["O", "2i", 0.2821, 0.784, 0.9615], ["O", "2i", 0.2864, 0.7863, 0.5389], ["O", "2i", 0.4265, 0.5181, 0.2498]], "relaxed_in": "r²SCAN", "starting_structure": "a guess, made by putting other elements into another crystal's structure, and relaxing or resizing it with learned potentials"}, "values": {"electronic_permittivity": 3.98, "refractive_index": 1.99, "principal_refractive_indices": [1.991, 1.994, 1.999], "birefringence": 0.008, "reflectance_below_the_gap": 0.11, "electronic_polarisability_Å3_per_formula_unit": 32.9, "electronic_permittivity_tensor": [[4.0, 0, 0], [0, 3.97, 0], [0, 0, 3.97]], "born_charges_e": [{"site": "Sr1", "mean": 2.48, "tensor": [[2.54, -0.12, 0], [-0.12, 2.45, 0.01], [0, 0, 2.45]]}, {"site": "Sr2", "mean": 2.48, "tensor": [[2.53, 0.11, 0], [0.13, 2.47, 0.01], [-0.01, 0.01, 2.45]]}, {"site": "Hf", "mean": 5.62, "tensor": [[5.63, 0.25, -0.41], [-0.17, 5.59, 0.07], [0.29, 0.12, 5.63]]}, {"site": "Zr1", "mean": 5.72, "tensor": [[5.78, 0.28, 0.42], [-0.19, 5.74, -0.07], [-0.27, -0.11, 5.64]]}, {"site": "Zr2", "mean": 5.69, "tensor": [[5.66, -0.24, 0.39], [0.15, 5.62, 0.07], [-0.3, 0.13, 5.78]]}, {"site": "Zr3", "mean": 5.75, "tensor": [[5.77, -0.28, -0.42], [0.2, 5.73, -0.06], [0.31, -0.12, 5.75]]}, {"site": "O1", "mean": -2.71, "tensor": [[-1.98, 0.02, 0.01], [0.08, -1.79, 0], [0.01, 0, -4.36]]}, {"site": "O2", "mean": -2.74, "tensor": [[-3.16, -1.28, 0.01], [-1.31, -3.2, -0.07], [0.01, -0.07, -1.85]]}, {"site": "O3", "mean": -2.71, "tensor": [[-3.12, -1.23, -0.01], [-1.26, -3.14, 0.05], [-0.01, 0.06, -1.87]]}, {"site": "O4", "mean": -2.71, "tensor": [[-3.1, 1.23, 0], [1.26, -3.15, 0.06], [-0.01, 0.07, -1.87]]}, {"site": "O5", "mean": -2.74, "tensor": [[-3.16, 1.28, -0.01], [1.31, -3.2, -0.06], [-0.01, -0.07, -1.86]]}, {"site": "O6", "mean": -2.74, "tensor": [[-1.97, -0.02, 0], [-0.07, -1.78, 0], [0, 0, -4.48]]}]}, "ground_state": {"method": "r²SCAN", "program": "dft", "energy_above_hull_meV_per_atom": 0, "magnetic_order": "none"}, "notes_on_the_results": {"notes": ["Those differ slightly, which adds to the error of any difference between the runs, and can by itself fail a check.", "The field's k-mesh was a little too coarse. So HSE06's response is corrected by two thirds of the change that r²SCAN shows from that mesh to a converged one, since HSE06's electronic permittivity changed by about that share in our tests. Uncorrected, the mean electronic permittivity is 3.93."]}, "run_times": {"this_property": ["HSE06 single point (20 atoms, 8 k-points): 15 s on 16 vCPUs (Intel Xeon).", "HSE06 DFPT permittivity and Born charges with their ground state (20 atoms, 8 k-points): 8.3 min on 16 vCPUs (Intel Xeon).", "r²SCAN DFPT permittivity and Born charges with their ground state (20 atoms, 8 k-points): 26 s on 16 vCPUs (AMD EPYC).", "r²SCAN DFPT permittivity and Born charges with their ground state (20 atoms, 36 k-points, further k-points of its own for the field's response): 22 s on 16 vCPUs (AMD EPYC).", "Together these used 2.5 vCPU-hours."]}}